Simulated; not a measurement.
{"formula": "V4GaC3", "space_group": "P6_3/mmc", "property": "surface energy and work function", "of": {"face": "(1 0 -1 0)", "termination": "Ga (out of V2GaC2), with 2 V (out of V4C2) at 0.84 Å, 2 C (out of V2GaC2) at 1.68 Å, V2Ga (out of V2GaC2) at 2.53 Å, V2C2 (out of V4C2) at 3.37 Å, V2C2 (out of V2GaC2) at 4.21 Å and V2GaC2 at 5.05 Å beneath it as cut"}, "method": {"name": "r²SCAN on a slab", "program": "dft", "known_error": "In our r²SCAN tests, work functions were 0.2 eV too low on average and up to 0.7 (37 faces of 16 crystals), and five elements' mean surface energies within 21% of measurement; compounds' are untested."}, "notes": ["The surface stress is rough: in our test on one face of a metal, it went from 0.8 to 1.9 N/m with the mesh and the thickness.", "The cut isn't flat, but goes round some atoms.", "The cut breaks 42.8 V–V (2.82 to 2.99 Å), 18.3 V–C (1.99 to 2.09 Å), 6.1 Ga–Ga (2.92 Å) and 6.1 V–Ga (2.70 Å) bonds per nm², for the two new faces together.", "The slab is bare and stoichiometric. A learned potential (PET-OMat) chose its cut and starting positions, from which r²SCAN relaxed it. A reconstruction may have been missed, and no other thickness was tried."], "structure": {"cell": {"a": 2.916, "c": 22.451}, "sites": [["V", "4e", 0, 0, 0.1557], ["V", "4f", "1/3", "2/3", 0.0549], ["Ga", "2c", "1/3", "2/3", 0.25], ["C", "2a", 0, 0, 0], ["C", "4f", "1/3", "2/3", 0.6088]], "relaxed_in": "r²SCAN", "starting_structure": "a calculated one, made by putting other elements into a structure from the Materials Project or the Crystallography Open Database and relaxing it with the learned potential PET-OMat", "slab": {"atoms": 80, "thickness_A": 12.6, "surface_cell": {"a": 2.92, "b": 22.45, "gamma": 90.0}}}, "values": {"surface_energy_J_per_m2": 2.02, "work_function_eV": 4.23, "tensile_surface_stress_averaged_over_directions_N_per_m": 2.0, "outer_atoms_move_out_from_slab_middle_A": {"Ga": -0.12}}, "ground_state": {"method": "r²SCAN", "program": "dft", "energy_above_hull_meV_per_atom": 0, "magnetic_order": "none"}, "run_times": {"this_property": ["The learned potential PET-OMat, first guess at the structure, which DFT may not use (16 atoms): 8 s on 4 vCPUs (Intel Xeon).", "The learned potential PET-OMat, screening and relaxations of candidate slabs, 4 runs: from 35 s (at most 112 atoms, 1 face) to 2.3 min (at most 200 atoms, 8 faces) on 16 vCPUs (AMD EPYC), summing to 5.4 min.", "r²SCAN relaxation in a fixed cell (80 atoms, 26 k-points, cell with vacuum, 5 steps): 6 s on one H100 GPU.", "r²SCAN relaxation in a fixed cell (16 atoms, 169 k-points, cell with vacuum, 4 steps): 21 s on 4 vCPUs (AMD EPYC 9R45).", "r²SCAN relaxation in a fixed cell (80 atoms, 26 k-points, cell with vacuum, 5 steps): 2.5 min on 16 vCPUs (AMD EPYC).", "r²SCAN single point (80 atoms, 57 k-points, cell with vacuum): 79 s on 16 vCPUs (AMD EPYC).", "r²SCAN single point, 4 runs (16 atoms): from 22 s (361 k-points, cell with vacuum) to 2.2 min (1,482 k-points) on 4 vCPUs, summing to 4.8 min.", "r²SCAN single point (80 atoms, 57 k-points, cell with vacuum): 10 s on one H100 GPU.", "Together these used 2.8 vCPU-hours and 16 s of an H100.", "These runs were for 3 cuts of its faces together."]}}